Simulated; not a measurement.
{"formula": "ScMgIrSn", "space_group": "F-43m", "property": "refractive index and optical absorption", "method": {"name": "r²SCAN by independent particles, moved to HSE06's gap, without excitons, local fields, phonons or spin–orbit coupling", "program": "dft", "known_error": "In our tests on 54 crystals with direct gaps over 1.2 eV, it missed the refractive index measured below the gap by 3% on average, while Abbe numbers were about a quarter too high, and absorption near the edge was often only half the measured."}, "notes": ["The onsets share the error of HSE06's gap. In our tests on nine compounds of Pd, Pt or Ir without moments, none an oxide, fluoride or chloride, HSE06 missed the measured gap by 0.3 eV on average, either way.", "The remaining notes are on the crystal's structure and ground state.", "In an intermetallic compound, boride, carbide or silicide of a transition metal, the gap in r²SCAN can be too wide as well as too narrow."], "caution": "Some of these results are doubtful; see the notes after them.", "values": {"refractive_index_at_long_wavelengths": 4.19, "electronic_permittivity": 17.6, "refractive_index_at_589_nm": 5.19, "abbe_number": null, "onset_of_direct_absorption_at_1_per_μm_eV": 1.45, "onset_above_band_gap_eV": 0.4, "onset_of_direct_absorption_at_10_per_μm_eV": 1.87, "direct_absorption_at_589_nm_per_μm": 35, "efficiency_of_an_ideal_solar_cell_0.5_μm_thick_by_direct_absorption_percent": 21.0}, "structure": {"cell": {"a": 6.562}, "sites": [["Sc", "4a", 0, 0, 0], ["Mg", "4c", 0.25, 0.25, 0.25], ["Ir", "4d", 0.75, 0.75, 0.75], ["Sn", "4b", 0.5, 0.5, 0.5]], "relaxed_in": "r²SCAN", "starting_structure": "a calculated one from the Open Quantum Materials Database"}, "ground_state": {"method": "r²SCAN", "program": "dft", "energy_above_hull_meV_per_atom": 102, "magnetic_order": "none"}, "notes_on_the_results": {"notes": ["Every transition is moved up by 0.30 eV, which makes the least direct gap 1.45 eV, as in HSE06. The band gap in HSE06 is 1.05 eV, and without phonons nothing is absorbed between the two.", "The transition across r²SCAN's least direct gap, at L, is allowed: its Kane energy 2|p|²/m is 1.65 eV, as a mean over polarisations. That is summed over the 2 transitions within about 0.03 eV of the lowest.", "Up to 8 eV, the mean ε₂, smoothed by 0.1 eV, has peaks of 26 at 2.6 eV, 21 at 4.0 eV and 18 at 5.4 eV.", "Light of 589 nm lies above the direct gap, so the index there is the real part of a complex one, which we haven't tested and which can change fast with the wavelength. The index doesn't rise from 656 nm to 486, where it is 5.68 and 4.94, so it has no Abbe number.", "Sunlight (AM1.5G) offers 45.7 mA/cm² above the band gap of 1.05 eV, of which a film 500 nm thick on a mirror, with no reflection at its front, absorbs 30.5 by direct transitions. With only the radiative loss of a perfect absorber with that gap, a film's efficiency would be 21.0%. With so indirect a gap a real film also absorbs with a phonon's help, as silicon does, and could be far more efficient.", "Spin–orbit coupling, which is left out, narrows the least direct gap by 0.05 eV, and may move the onsets by as much."]}, "run_times": {"this_property": ["HSE06 single point with band energies, 2 runs (4 atoms, 6×6×6 k-mesh, bands at 1 k-point): 8 to 10 s each on 16 vCPUs (AMD EPYC).", "r²SCAN single point with independent-particle optics (4 atoms, 432 k-points, 51 bands, k·p interpolation between the k-points): 20 s on 4 vCPUs (AMD EPYC).", "r²SCAN single point with independent-particle optics (4 atoms, 432 k-points, 1 k-point for the optics, 17 empty bands): 7 s on 4 vCPUs (AMD EPYC).", "Together these used 6.6 vCPU-minutes."]}}